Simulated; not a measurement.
{"formula": "Nb7Ir6", "space_group": "R-3m", "property": "optical response and colour of a metal", "method": {"name": "r²SCAN", "program": "dft", "known_error": "In our tests on 21 metals, its reflectance near 633 nm missed the measured one by 4 percentage points in the median, but by 19 to 28 in copper, TiN and AuAl₂, and in an earlier test by 38 in VN."}, "notes": ["The spectrum is that of independent particles, without local fields or spin–orbit coupling. The free electrons' damping isn't calculated, but taken as 0.1 eV. The transitions between bands are smeared by 0.1 eV, and their lifetimes, which would smooth peaks and dips, are left out.", "A reflectance is a flat surface's at normal incidence, and the colour is that of its mirror reflection in daylight. They and ε are means over polarisations. The film is free-standing and has that mean ε, and the sunlight is AM1.5G. The sphere is far smaller than the wavelength, and a value for a range is a mean over photon energy.", "The lowest plasmon is taken as the first energy at which ε₁ rises through zero with an ε₂ under 2, or under 5 if that zero is sharp. The strongest peak of energy loss can lie far higher. Over 8 eV ε₁ often grazes zero, so the plasmon can be many eV wide, and another zero could have counted. Its energy hasn't been tested against measurement."], "values": {"unscreened_plasma_energy_of_free_electrons_eV": 2.88, "least_unscreened_plasma_energy_over_polarisations_eV": 2.74, "polarisation_of_plasmon_and_onset": "none, as they are those of the mean ε", "lowest_plasmon_eV": 15.99, "interband_onset_eV": null, "reflectance_percent": {"450 nm": 58, "550 nm": 59, "633 nm": 63, "650 nm": 62}, "permittivity_at_633_nm": {"ε1": 0.44, "ε2": 36}, "interband_ε2": {"0.5 eV": 126, "0.75 eV": 73, "1 eV": 51, "1.25 eV": 41, "1.5 eV": 37, "2 eV": 35, "3 eV": 23, "5 eV": 13}, "colour_CIELAB": {"L*": 82, "a*": 2, "b*": 1, "C*": 2}, "sunlight_absorbed_by_an_opaque_piece_percent": 37, "daylight_through_a_10_nm_film_percent": 14, "width_of_hyperbolic_range_eV": 0.0, "absorption_of_a_small_sphere_in_water_um2_per_um3": {"400 to 700 nm": 9.4, "700 to 1350 nm": 3.5}, "mean_interband_ε2_from_800_to_2500_nm": 61}, "structure": {"cell": {"a": 5.275, "c": 26.655}, "sites": [["Nb", "3a", 0, 0, 0], ["Nb", "6c", 0, 0, 0.166], ["Nb", "6c", 0, 0, 0.3481], ["Nb", "6c", 0, 0, 0.4512], ["Ir", "18h", 0.1638, 0.8362, 0.7457]], "relaxed_in": "r²SCAN", "starting_structure": "a guess, made by putting other elements into another crystal's structure, and relaxing or resizing it with learned potentials"}, "ground_state": {"method": "r²SCAN", "program": "dft", "energy_above_hull_meV_per_atom": 31, "magnetic_order": "none"}, "notes_on_the_results": {"notes": ["The free electrons' plasma energy is 2.88 eV (3.0 across c and 2.7 along c). The mean ε₁ first rises through zero at 1.17 eV, but with an ε₂ of 41 that is too damped to count as a plasmon. The lowest zero that is sharp, or has little loss, is the plasmon at 15.99 eV.", "The mean ε₂ of the transitions between bands is already over 1 at 0.3 eV, the lowest energy that is looked at, so no onset is given. A clear window, in which it stays under 1 just above the plasmon, is looked for only where the plasmon lies under 5 eV.", "At 633 nm, by axis, ε is −0.86 + 32i across c and 3.1 + 45i along c. Depending on the polarisation, it reflects 62% across c and 65% along c, a contrast of 3 points.", "The absorption of a small sphere of it in water has no strong, clear peak between 0.5 and 5 eV, but rises to 40 μm² per μm³ by 5 eV. The sphere's plasmon needs ε₁ near −3.5 and a small ε₂.", "From 1.12 eV to 1.57 eV, ε₁ is negative for one polarisation and positive for another, and that is the widest of several such stretches. But to count as hyperbolic it has to be larger in size than ε₂ in both, and no such range is 0.05 eV wide. Within that stretch it comes nearest at 1.15 eV, where ε is −3.7 + 46i across c and 3.6 + 34i along c."]}, "run_times": {"this_property": ["r²SCAN single point with independent-particle optics (13 atoms, 256 k-points, 227 bands, k·p interpolation between the k-points): 4.4 min on 4 vCPUs (Intel Xeon)."]}}